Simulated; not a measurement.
{"formula": "Pb5(PO4)3Cl", "space_group": "P6_3/m", "property": "the electronic and static permittivities, Born charges and optical vibrations at Γ", "method": {"name": "the dielectric response, starting from the crystal as relaxed in RPBE", "program": "our DFT code", "run_in": "RPBE", "as_run": ["Our DFT code calculated the response to a field and the vibrations at Γ by perturbation theory in RPBE, for the relaxed crystal."], "by_quantity": ["birefringence: RPBE, of the electrons alone, at long wavelengths; in size", "refractive index: RPBE, of the electrons alone, at long wavelengths"], "in_general": "Perturbation theory gives the electronic permittivity and, except in most magnets, the Born charges. Where it can't take the ground state's functional, another stands in. Harmonic vibrations give the ions' part. Against measurements, r²SCAN's electronic permittivity was typically 5% off (HSE06's 2%), at worst 31% high or 66% low, and the top frequency 3%. Across 120 crystals, r²SCAN's static permittivity was typically 4% off below 20, and 21% above. Our DFT code gives the electrons' response and force constants. A repeat uses VASP. Our own scripts take slopes where runs give only forces or Berry phases, impose symmetry and sum rules, find the modes, and apply Gonze and Lee's formulas."}, "notes": ["Our DFT code calculated the response to a field and the vibrations at Γ by perturbation theory in RPBE, for the relaxed crystal."], "caution": "Some of these results are doubtful; see the notes after them.", "values": {"electronic_permittivity": 4.06, "static_permittivity": null, "refractive_index": 2.015, "birefringence": 0.017, "lowest_optical_vibration_at_Γ_in_cm⁻¹": -26, "highest_vibration_at_Γ_without_the_longitudinal_shift_in_cm⁻¹": 1040, "highest_vibration_at_Γ_with_the_longitudinal_shift_in_cm⁻¹": 1040}, "structure": {"cell": {"a": 10.432, "c": 7.522}, "sites": [["Pb", "4f", "1/3", "2/3", 0.0064], ["Pb", "6h", 0.2686, 0.0339, 0.25], ["P", "6h", 0.4162, 0.3825, 0.25], ["O", "6h", 0.1347, 0.64, 0.25], ["O", "6h", 0.5332, 0.1259, 0.25], ["O", "12i", 0.0857, 0.3639, 0.5825], ["Cl", "2b", 0, 0, 0]], "relaxed_in": "RPBE", "starting_structure": "a measured one from the Crystallography Open Database"}, "notes_on_the_results": {"notes": ["Electronic permittivity ε∞, with the ions held: 4.08 in the plane of a and b and 4.01 along c, with a mean of 4.06. Well below the gap and above the vibrations, the mean gives a refractive index of 2.015, and the birefringence is 0.017, with the lower index for a field along c.", "Born charges in e, as means over directions, with their range over an element's sites: Pb +3.28 to +3.39, P +3.53, O −2.28 to −2.06, Cl −1.80.", "The static permittivity is too unsure to count as a result. A vibration at Γ is imaginary, at 26i cm⁻¹, so in RPBE the crystal would distort, unless zero-point motion or heat holds it. The ions' response holds only at a minimum. Moving the atoms along the vibration at 26i cm⁻¹ would lower the space group to P6_3. From the electrons and the real vibrations alone, the static permittivity would be 29.3 in the plane of a and b and 53.7 along c, with a mean of 37.4.", "Optical vibrations at Γ, without the longitudinal shift, run from 26i to 1040 cm⁻¹, and number 123. Other imaginary ones lie at 22i and 9i cm⁻¹. The lowest one's kinetic energy is 59% Pb, 28% O and 13% P, and the highest one's 55% O and 45% P. With the field that a long polar wave brings, the polar vibrations reach 1030 cm⁻¹ at most, so the highest frequency is still the 1040 of one that isn't polar.", "By site, the lowest vibration's kinetic energy is 48% Pb2, 22% O3, 13% P and 11% Pb1."], "on_the_method": {"caveats": ["The static permittivity is too unsure to count as a result. A vibration at Γ is imaginary, at 26i cm⁻¹, so in RPBE the crystal would distort, unless zero-point motion or heat holds it.", "Other imaginary ones lie at 22i and 9i cm⁻¹."]}}, "run_times": {"this_calculation": ["Our DFT code, RPBE DFPT Γ-point phonons, permittivity and Born charges with their ground state (42 atoms, 3×3×3 k-mesh, further k-points of its own for the field's response): 2.3 min on 16 vCPUs (AMD EPYC)."]}}